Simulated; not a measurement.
{"formula": "MnNi6Al", "space_group": "P4/mmm", "property": "relaxed structure and formation energy", "method": {"name": "r²SCAN", "program": "dft", "known_error": "On magnetic metals in our tests, it missed measured formation enthalpies by 0.08 eV per atom and volumes by 2% on average. Its competing phases and elements may have used any of our builds. Put on one zero, their energies agreed within 0.13 meV per atom in nine of ten, but about one magnetic run in fifty ended in another state."}, "notes": ["A learned potential took the relaxation's first steps, and DFT finished it. No distortion of lower symmetry was looked for, except any that an order of spins or orbitals brings, so the crystal may be unstable against one.", "The hull is built from a list of measured and predicted phases of these elements, in the same method. Most of those were relaxed by a learned potential and then loosely by DFT, which in a few left the potential's cell as it was.", "In our tests the cohesive energies of 22 transition metals missed by 0.4 eV per atom on average, and a compound carries its elements' errors in proportion.", "The states at the Fermi level are averaged over about 0.1 eV.", "A label such as Ni1 counts that element's sites, in the structure's order.", "The formation energy is relative to antiferromagnetic δ-Mn (lower in r²SCAN than its usual form), ferromagnetic fcc Ni and fcc Al.", "r²SCAN can give a metal moments that are too large, or that the real one lacks, and can choose the wrong order."], "values": {"formation_energy_eV_per_atom": -0.303, "energy_above_hull_meV_per_atom": 11, "cohesive_energy_eV_per_atom": 4.65, "band_gap_eV": 0.0, "states_at_fermi_level_per_eV_per_atom": 0.53, "unenhanced_sommerfeld_coefficient_mJ_per_K2_per_mol_of_atoms": 1.25, "density_g_per_cm3": 8.14, "volume_Å3_per_atom": 11.07, "magnetic_order": "ferromagnetic", "kind_of_order_is_decided_in_this_method": true, "net_moment_μB_per_formula_unit": 6.36, "dimensions_of_bonding": 3, "is_polar": false, "nearest_neighbours_Å": {"Ni–Ni": 2.49, "Mn–Ni": 2.5, "Ni–Al": 2.5}, "neighbours": {"Mn": "12 Ni (4 at 2.50 and 8 at 2.51 Å) [cuboctahedron]", "Ni1": "8 Ni at 2.50 Å, 2 Mn at 2.50 Å and 2 Al at 2.50 Å [cuboctahedron]", "Ni2": "8 Ni (2 at 2.49, 4 at 2.50 and 2 at 2.51 Å), 2 Al at 2.50 Å and 2 Mn at 2.51 Å [cuboctahedron]", "Al": "12 Ni at 2.50 Å [cuboctahedron]"}, "shortest_distances_of_other_pairs_Å": {"Mn–Mn": 3.54, "Al–Al": 3.54, "Mn–Al": 3.54}, "lowest_mixture_of_other_formulas": [{"formula": "Ni3Al", "space_group": "Pm-3m", "share_of_atoms": 0.5, "formation_energy_eV_per_atom": -0.424, "structure_is_from": "the Materials Project"}, {"formula": "MnNi3", "space_group": "Pm-3m", "share_of_atoms": 0.5, "formation_energy_eV_per_atom": -0.203, "structure_is_from": "the Materials Project"}], "energy_above_that_mixture_meV_per_atom": 11}, "measured": ["Measured on AlMnNi6 (alloy, Pm-3m): saturation moment per atom 0.4662 μB (vibrating sample magnetometer down to 4.2 K).", "Measured on Mn0.5Al0.5Ni3 (alloy, Pm-3m): saturation moment per atom 0.465 μB (Spontaneous magnetisation extrapolated to 0 K)."], "structure": {"cell": {"a": 5.004, "c": 3.535}, "sites": [["Mn", "1a", 0, 0, 0], ["Ni", "2f", 0, 0.5, 0], ["Ni", "4k", 0.251, 0.251, 0.5], ["Al", "1c", 0.5, 0.5, 0]], "relaxed_in": "r²SCAN", "before_relaxation": {"source": "a calculated one from the Alexandria database", "space_group": "P4/mmm", "cell": {"a": 5.05, "c": 3.55}, "sites": [["Mn", "1a", 0, 0, 0], ["Ni", "2f", 0, 0.5, 0], ["Ni", "4k", 0.2498, 0.2498, 0.5], ["Al", "1c", 0.5, 0.5, 0]]}}, "run_times": {"relaxation_and_ground_state": ["The learned potential PET-OMat, first guess at the structure, which DFT may not use (8 atoms): 9 s on 4 vCPUs (Intel Xeon).", "r²SCAN single point, 7 runs (spin-polarised): from 8 s (8 atoms, 175 k-points) to 37 s (16 atoms, 256 k-points, light settings) on 4 vCPUs (AMD EPYC), summing to 2.2 min.", "r²SCAN single point, 4 runs (spin-polarised): from 13 s (16 atoms, 252 k-points, light settings) to 74 s (32 atoms, 128 k-points, light settings) on 16 vCPUs (AMD EPYC), summing to 2.2 min.", "r²SCAN relaxation, 3 runs (spin-polarised): from 10 s (8 atoms, 432 k-points, 5 steps) to 36 s (16 atoms, 512 k-points, 4 steps) on 16 vCPUs (AMD EPYC), summing to 69 s.", "r²SCAN single point (16 atoms, 256 k-points, spin-polarised, light settings): 73 s on 16 vCPUs (AMD EPYC).", "r²SCAN single point (16 atoms, 256 k-points, spin-polarised, light settings): 48 s on 4 vCPUs (AMD EPYC).", "r²SCAN single point with band energies (8 atoms, 980 k-points, bands at 249 k-points, spin-polarised): 13 s on 16 vCPUs (AMD EPYC).", "Together these used 90 vCPU-minutes."]}}